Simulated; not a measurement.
{"formula": "C10H17NO5S", "space_group": "P-1", "property": "Bader charges", "method": {"name": "r²SCAN+rVV10, with Bader's analysis of the density", "program": "our DFT code", "known_error": "In our tests on over 100 crystals, our DFT code's and VASP's mean charges of an element differed by 0.01 e in the median, and by about 0.3 e at most, in perchlorates, where our DFT code's match a calculation with all the electrons."}, "notes": ["Sites are numbered by element in the order of the structure's list, and are given only where an element's atoms differ by 0.05 e or more.", "A Bader charge is not an oxidation state: in a salt it's usually smaller, and in an alloy it also counts how the atoms share the space.", "Our own script averages the atoms' charges, and gives any maximum of the density on a bond between two like atoms of a non-metal or metalloid to those atoms.", "The remaining notes are on the crystal's structure and ground state.", "In a crystal of molecules, the gap in r²SCAN+rVV10 was typically 35 to 45% narrower than by G₀W₀ in our tests."], "values": {"mean_charges_e": {"C": 0.28, "H": 0.07, "O": -1.28, "N": -1.42, "S": 3.82}, "charges_of_unlike_sites_e": {"C1": 0.04, "C2": -0.02, "C3": 0.04, "C4": -0.08, "C5": 0.01, "C6": -0.01, "C7": 1.61, "C8": 0.02, "C9": 0.81, "C10": 0.4, "H1": 0.03, "H2": 0.0, "H3": 0.0, "H4": 0.1, "H5": 0.03, "H6": 0.0, "H7": 0.0, "H8": 0.08, "H9": 0.01, "H10": 0.07, "H11": 0.06, "H12": 0.05, "H13": 0.51, "H14": 0.07, "H15": 0.04, "H16": 0.06, "H17": 0.07, "O1": -1.38, "O2": -1.22, "O3": -1.38, "O4": -1.15, "O5": -1.25}, "mean_basin_volumes_Å3": {"C": 7.8, "H": 6.2, "O": 16.5, "N": 12.4, "S": 4.2}}, "structure": {"cell": {"a": 7.513, "b": 8.604, "c": 9.879, "alpha": 76.01, "beta": 77.97, "gamma": 69.75}, "sites": [["C", "2i", -0.0008, 0.1143, 0.26], ["C", "2i", 0.1127, 0.7686, 0.8571], ["C", "2i", 0.1714, 0.9762, 0.2055], ["C", "2i", 0.2356, 0.739, 0.4291], ["C", "2i", 0.297, 0.8735, 0.3177], ["C", "2i", 0.3333, 0.4041, 0.1267], ["C", "2i", 0.3621, 0.4631, 0.2477], ["C", "2i", 0.401, 0.967, 0.3688], ["C", "2i", 0.4022, 0.6897, 0.3185], ["C", "2i", 0.4247, 0.0047, 0.7296], ["H", "2i", 0.0221, 0.7043, 0.9344], ["H", "2i", 0.0449, 0.1904, 0.3117], ["H", "2i", 0.0918, 0.9459, 0.6585], ["H", "2i", 0.1085, 0.7119, 0.4194], ["H", "2i", 0.1205, 0.8935, 0.1655], ["H", "2i", 0.1625, 0.8381, 0.9128], ["H", "2i", 0.2371, 0.6723, 0.8157], ["H", "2i", 0.2439, 0.5066, 0.0581], ["H", "2i", 0.2566, 0.0329, 0.1156], ["H", "2i", 0.2645, 0.7214, 0.5355], ["H", "2i", 0.2681, 0.3041, 0.1649], ["H", "2i", 0.3018, 0.0899, 0.387], ["H", "2i", 0.3938, 0.4107, 0.5411], ["H", "2i", 0.3915, 0.8995, 0.7097], ["H", "2i", 0.4472, 0.8992, 0.4705], ["H", "2i", 0.4403, 0.9827, 0.8408], ["H", "2i", 0.4716, 0.3548, 0.0642], ["O", "2i", 0.0583, 0.4311, 0.7049], ["O", "2i", 0.2518, 0.1468, 0.703], ["O", "2i", 0.2751, 0.2813, 0.8881], ["O", "2i", 0.3712, 0.6218, 0.211], ["O", "2i", 0.3815, 0.3785, 0.3648], ["N", "2i", 0.4072, 0.3856, 0.6462], ["S", "2i", 0.2364, 0.318, 0.7459]], "relaxed_in": "r²SCAN+rVV10", "starting_structure": "a measured one from the Crystallography Open Database"}, "ground_state": {"method": "r²SCAN+rVV10", "program": "our DFT code", "energy_above_hull_meV_per_atom": 204, "magnetic_order": "none"}, "notes_on_the_results": {"notes": ["The remaining notes are on the crystal's structure and ground state.", "Its volume ends 6% smaller than in the measured structure from which it began. The calculation leaves out thermal and zero-point expansion."]}, "run_times": {"this_property": ["Our DFT code, r²SCAN+rVV10 single point with Bader charges (68 atoms, 80 k-points): 53 s on 16 vCPUs (AMD EPYC)."]}}